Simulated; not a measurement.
{"formula": "SmCu2O4", "space_group": "C2/c", "property": "refractive index and optical absorption", "method": {"name": "r²SCAN by independent particles, moved to HSE06's gap, without excitons, local fields, phonons or spin–orbit coupling", "program": "our DFT code", "known_error": "We have no test on magnets or with 4f electrons held in the core, and in our tests on 54 other crystals with direct gaps over 1.2 eV, it missed the refractive index measured below the gap by 3% on average."}, "notes": ["HSE06 can hold up moments and open a false gap in a compound of more than divalent copper that is really a metal.", "The onsets share the error of HSE06's gap. In our tests on nine magnetic oxides of copper, HSE06's gap was always wider than the measured one, by 1.4 eV on average.", "Coordinates of k are in the reciprocal axes of the conventional cell.", "The remaining notes are on the crystal's structure and ground state.", "Sm is calculated as trivalent, with its 4f electrons held in the core, so their moment and levels are left out. Its PAW file is pslibrary's, regenerated with an added f projector that was set by agreement with VASP.", "Sm's empty 4f level may really lie below the conduction band, and narrow the gap.", "r²SCAN can choose the wrong magnetic order, or give one to a crystal that really has none."], "caution": "Some of these results are doubtful; see the notes after them.", "values": {"refractive_index_at_long_wavelengths": 2.59, "electronic_permittivity": 6.72, "refractive_index_at_589_nm": 3.6, "refractive_index_at_589_nm_by_polarisation": {"at 62° from c": 3.07, "at 18° from a": 3.53, "along b": 4.15}, "birefringence_at_long_wavelengths": 0.617, "birefringence_at_589_nm": 1.077, "abbe_number": null, "onset_of_direct_absorption_at_1_per_μm_eV": 1.89, "onset_above_band_gap_eV": 0.04, "onset_of_direct_absorption_at_10_per_μm_eV": 1.94, "direct_absorption_at_589_nm_per_μm": 16, "efficiency_of_an_ideal_solar_cell_0.5_μm_thick_by_direct_absorption_percent": 21.7}, "structure": {"cell": {"a": 7.978, "b": 9.636, "c": 5.692, "beta": 133.78}, "sites": [["Sm", "4e", 0, 0.3755, 0.25], ["Cu", "4a", 0, 0, 0], ["Cu", "4c", 0.25, 0.25, 0], ["O", "8f", 0.1516, 0.1777, 0.1869], ["O", "8f", 0.2168, 0.4242, 0.1031]], "relaxed_in": "r²SCAN", "starting_structure": "a calculated one from the Materials Project"}, "ground_state": {"method": "r²SCAN", "program": "our DFT code", "energy_above_hull_meV_per_atom": 0, "magnetic_order_without_4f_moments": "antiferromagnetic"}, "notes_on_the_results": {"notes": ["Every transition is moved up by 1.42 eV, which makes the least direct gap 1.89 eV, as in HSE06. The band gap in HSE06 is 1.85 eV, and without phonons nothing is absorbed between the two.", "The transition across r²SCAN's least direct gap, at the zone-boundary point k = (0, 1, 0), is weak: its Kane energy 2|p|²/m is 0.19 eV, as a mean over polarisations. The first transition at that point whose mean Kane energy is 1 eV or more lies 2.51 eV higher. But absorption is strong just above that gap, so the transition across the least direct gap doesn't describe the edge.", "Some polarisation reaches 1 per μm at 1.89 eV, and at 2.03 eV all of them do, a spread of 0.14 eV. The first polarisation lies along b and the last nearly perpendicular to the bc plane, 90° apart.", "Up to 9 eV, the mean ε₂, smoothed by 0.1 eV, has peaks of 9.0 at 2.2 eV, 7.1 at 4.2 eV and 2.6 at 6.6 eV.", "Light of 589 nm lies above the direct gap, so the index there is the real part of a complex one, which we haven't tested and which can change fast with the wavelength. The mean index doesn't rise from 656 nm to 486, where it is 3.57 and 1.72, so it has no Abbe number.", "Sunlight (AM1.5G) offers 18.2 mA/cm² above the band gap of 1.85 eV, of which a film 500 nm thick on a mirror, with no reflection at its front, absorbs 15.2. With only the radiative loss of a perfect absorber with that gap, a film's efficiency would be 21.7%. That is as uncertain as the absorption near the edge.", "The shift exceeds the gap that it corrects, so the strength of the absorption near the edge is uncertain. Where that absorption is strong, the index is uncertain too, even at long wavelengths. In a magnet one shift for all transitions is crude, and those within an ion's own shell, which colour many such crystals, are missing. The 4f electrons of Sm are held in the core, so every transition from or to them is missing, and the real crystal can absorb light below these onsets.", "The remaining notes are on the crystal's structure and ground state.", "An estimate puts this formula's other structure higher. It rests on a stored DFT result in VASP's r²SCAN, shifted by a fit to the scale of our DFT code's r²SCAN. Only the shift depends on a structure that a learned potential relaxed.", "Without a U, the gap in r²SCAN of a compound with moments on an open d shell can be several times too narrow."]}, "run_times": {"this_property": ["Our DFT code, HSE06 single point with band energies (14 atoms, 48 k-points, bands at 5 k-points, spin-polarised): 4.2 min on 16 vCPUs (Intel Xeon).", "Our DFT code, r²SCAN single point with independent-particle optics (14 atoms, 245 k-points, 121 bands, k·p interpolation between the k-points, spin-polarised): 2.0 min on 16 vCPUs (Intel Xeon).", "Our DFT code, r²SCAN single point with independent-particle optics (14 atoms, 245 k-points, 1 k-point for the optics, 27 empty bands, spin-polarised): 80 s on 16 vCPUs (Intel Xeon).", "Together these used 2.0 vCPU-hours."]}}